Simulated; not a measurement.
{"formula": "Ni6Sn2P", "space_group": "P-62m", "property": "optical response and colour of a metal", "method": {"name": "r²SCAN", "program": "dft", "known_error": "In our tests on 21 metals, its reflectance near 633 nm missed the measured one by 4 percentage points in the median, but by 19 to 28 in copper, TiN and AuAl₂, and in an earlier test by 38 in VN."}, "notes": ["The spectrum is that of independent particles, without local fields or spin–orbit coupling. The free electrons' damping isn't calculated, but taken as 0.1 eV. The transitions between bands are smeared by 0.1 eV, and their lifetimes, which would smooth peaks and dips, are left out.", "A reflectance is a flat surface's at normal incidence, and the colour is that of its mirror reflection in daylight. They and ε are means over polarisations. The film is free-standing and has that mean ε, and the sunlight is AM1.5G. The sphere is far smaller than the wavelength, and a value for a range is a mean over photon energy.", "The lowest plasmon is taken as the first energy at which ε₁ rises through zero with an ε₂ under 2, or under 5 if that zero is sharp. The strongest peak of energy loss can lie far higher. Over 8 eV ε₁ often grazes zero, so the plasmon can be many eV wide, and another zero could have counted. Its energy hasn't been tested against measurement."], "values": {"unscreened_plasma_energy_of_free_electrons_eV": 3.73, "least_unscreened_plasma_energy_over_polarisations_eV": 3.63, "polarisation_of_plasmon_and_onset": "none, as they are those of the mean ε", "lowest_plasmon_eV": 18.05, "interband_onset_eV": null, "reflectance_percent": {"450 nm": 52, "550 nm": 59, "633 nm": 61, "650 nm": 61}, "permittivity_at_633_nm": {"ε1": -5.0, "ε2": 24}, "interband_ε2": {"0.5 eV": 21, "0.75 eV": 26, "1 eV": 31, "1.25 eV": 41, "1.5 eV": 44, "2 eV": 23, "3 eV": 9.3, "5 eV": 11}, "plasmonic_quality_−ε1/ε2_at_633_nm": 0.2, "colour_CIELAB": {"L*": 81, "a*": -2, "b*": 7, "C*": 7}, "sunlight_absorbed_by_an_opaque_piece_percent": 41, "daylight_through_a_10_nm_film_percent": 22, "width_of_hyperbolic_range_eV": 0.0, "absorption_of_a_small_sphere_in_water_um2_per_um3": {"400 to 700 nm": 18, "700 to 1350 nm": 3.4}, "mean_interband_ε2_from_800_to_2500_nm": 34}, "structure": {"cell": {"a": 6.438, "c": 3.278}, "sites": [["Ni", "3f", 0.2336, 0, 0], ["Ni", "3g", 0.6432, 0, 0.5], ["Sn", "2c", "1/3", "2/3", 0], ["P", "1b", 0, 0, 0.5]], "relaxed_in": "r²SCAN", "starting_structure": "a guess, made by putting other elements into another crystal's structure, and relaxing or resizing it with learned potentials"}, "ground_state": {"method": "r²SCAN", "program": "dft", "energy_above_hull_meV_per_atom": 73, "magnetic_order": "none"}, "notes_on_the_results": {"notes": ["The free electrons' plasma energy is 3.73 eV (3.8 across c and 3.6 along c). The mean ε₁ first rises through zero at 0.50 eV, but with an ε₂ of 32 that is too damped to count as a plasmon. The lowest zero that is sharp, or has little loss, is the plasmon at 18.05 eV.", "Up to 8 eV, the mean ε₂ of the transitions between bands has local peaks of 49 at 1.4 eV, 12 at 3.6 eV and 12 at 4.9 eV. It is already over 1 at 0.3 eV, the lowest energy that is looked at, so no onset is given. A clear window, in which it stays under 1 just above the plasmon, is looked for only where the plasmon lies under 5 eV.", "At 633 nm, by axis, ε is −7.7 + 26i across c and 0.45 + 22i along c. Depending on the polarisation, it reflects 64% across c and 55% along c, a contrast of 9 points.", "Between 0.5 and 5 eV, a small sphere of it in water absorbs with its most prominent peak at 3.00 eV, where its cross-section for each volume is 32 μm² per μm³ and ε is −2.1 + 9.9i for the polarisation that absorbs most. By 5 eV that cross-section has risen further, to 50. The sphere's plasmon needs ε₁ near −3.5 and a small ε₂.", "From 1.74 eV to 2.23 eV, ε₁ is negative for one polarisation and positive for another, and that is the widest of several such stretches. But to count as hyperbolic it has to be larger in size than ε₂ in both, and no such range is 0.05 eV wide. Within that stretch it comes nearest at 1.80 eV, where ε is −7.7 + 30i across c and 1.7 + 22i along c."]}, "run_times": {"this_property": ["r²SCAN single point with independent-particle optics (9 atoms, 637 k-points, 140 bands, k·p interpolation between the k-points): 4.3 min on 4 vCPUs (Intel Xeon)."]}}